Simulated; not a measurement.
{"formula": "NbMoFe4", "space_group": "F-43m", "property": "orbital make-up of the electronic states", "method": {"name": "r²SCAN, with Löwdin's projections of the states", "program": "our DFT code", "known_error": "In our tests on 61 crystals, our DFT code and VASP agreed within 0.05 eV on a centre and 1 point on a share nine times in ten, but another choice of orbitals often changes a share by 10 to 60% of itself, and typically moves a centre by 0.1 eV, or by 0.3 for an early metal's d and 0.7 for a metal's p."}, "notes": ["Our DFT code projects the states on free atoms' orbitals, made orthogonal by Löwdin's method, and our own script averages over energy, so counts and shares are approximate.", "A shell's centre is the mean energy of the middle 80% of its filled states, over all its element's atoms, and its marks are the means around their 10% and 90% points. Its count includes its share of the bonds, so a formally empty shell has one too.", "Energies are from the Fermi level, and states are counted down to −12 eV, or −17 for Nb 4d and Mo 4d. A shell may have gaps between its marks, so its centre is a mean and needn't be a level. Weight in a distant band can pull a mark far out, and the centre too.", "Densities of states are of both spins, and are converged to about 5%, except beside narrow peaks and in dips. Those at the Fermi level are averaged over about 0.1 eV, so beside a steep edge they take in its tail.", "The rest of the states lies in shells that aren't named, such as most elements' outer s, or in no orbital, as between the atoms. Most metals' empty p shells aren't projected on, so their neighbours' counts and shares take in part of that weight.", "The remaining notes are on the crystal's structure and ground state.", "r²SCAN puts the magnetic metals Cr, Fe and Co too low in energy beside many of their compounds, so one that has been made can seem unstable, most of all where that element is among its competing phases.", "r²SCAN can give a metal moments that are too large, or that the real one lacks, and can choose the wrong order."], "values": {"filled_shells": {"Nb 4d": {"electrons_per_atom": 4.3, "centre_eV": -2.4, "lower_mark_eV": -4.7, "upper_mark_eV": -0.6}, "Mo 4d": {"electrons_per_atom": 5.4, "centre_eV": -2.16, "lower_mark_eV": -4.5, "upper_mark_eV": -0.5}, "Fe 3d": {"electrons_per_atom": 6.7, "centre_eV": -2.69, "lower_mark_eV": -4.6, "upper_mark_eV": -1.0}}, "states_at_the_fermi_level_per_eV_per_atom": 0.66, "mean_states_per_eV_per_atom_in_ranges_from_the_fermi_level": {"−1.5 to 0 eV": 1.17, "−0.3 to 0 eV": 0.52, "0 to 0.3 eV": 0.87, "0 to 1.5 eV": 0.82}, "shares_at_the_fermi_level_percent": {"Fe 3d": 53, "Mo 4d": 21, "Nb 4d": 19, "the rest": 7}, "states_at_the_fermi_level_per_eV_per_atom_of_its_element": {"Nb 4d": 0.74, "Mo 4d": 0.85, "Fe 3d": 0.52}}, "structure": {"cell": {"a": 6.839}, "sites": [["Nb", "4a", 0, 0, 0], ["Mo", "4c", 0.25, 0.25, 0.25], ["Fe", "16e", 0.6247, 0.6247, 0.6247]], "relaxed_in": "r²SCAN", "starting_structure": "a calculated one from the Alexandria database"}, "ground_state": {"method": "r²SCAN", "program": "our DFT code", "energy_above_hull_meV_per_atom": 88, "magnetic_order": "ferromagnetic"}, "notes_on_the_results": {"notes": ["Within 1.5 eV of the Fermi level the density of states, per eV and atom and averaged over about 0.1 eV, is highest (1.96) at −1.25 eV. It stays above half of that from −2.63 to −0.73 eV, which reaches beyond those 1.5 eV. Within 1.5 eV of the Fermi level it is lowest (0.38) at +1.20 eV."]}, "run_times": {"this_property": ["Our DFT code, r²SCAN single point with density of states (6 atoms, 9×9×9 k-mesh, 17×17×17 k-mesh for the density of states, spin-polarised): 2.0 min on 4 vCPUs (AMD EPYC)."]}}